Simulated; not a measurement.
{"formula": "Zn2SnO4", "space_group": "P4_122", "property": "a dopant's or impurity's charge states, levels and formation energy", "of": {"defect": "interstitial Mo"}, "series": ["Guests between the atoms in Zn2SnO4 (P4_122)", "Mo between the atoms in different crystals"], "results": {"r²SCAN": {"method": {"name": "r²SCAN supercell at one k-point, searched from several starting structures in PBEsol, corrected for its size, and set against HSE06's band edges, with the energies of the states that are stable or nearly so from a larger supercell of 280 atoms", "program": "VASP 6.6.1 for the supercells and the alignment of the band edges, and our DFT code for the host's permittivities, gap in HSE06 and competing phases, with our own scripts for the search, the relaxations and the size correction", "known_error": "As it's run here, against 10 measured levels of interstitials (all in Si or Ge), this method was 0.08 eV off on average, or 7% of the gap (18% at worst), where guessing mid-gap is 27% off. Any that it didn't find in the gap (2) count as at its edge. That passed our mark. As it's run here, against 33 measured levels of 4d and 5d metals on a site (21 in Si or Ge), this method was 0.18 eV off on average, or 14% of the gap (35% at worst), and mostly too high, where guessing mid-gap is 26% off. Any that it didn't find in the gap (5) count as at its edge. That passed our mark. The tests of the method as it's run here weren't blind: the calculation, and our rules for which values count, were refined after results on those cases had been seen, though nothing was fitted to them. Formation energies were checked only for 8 interstitial 3d metals in Si, and were 0.43 eV (16%) from measured ones on average, and mostly too low.", "formation_energies": "They are VASP's, all lowered by 0.36 eV, which is our DFT code's difference from it on single points at a charge of +5, each with its own elements. That is because VASP's PAW files here are lighter. The codes' difference can change with the guest's valence and bonds, so at another charge most of that shift may not apply."}, "values": {"host_band_gap_in_HSE06_eV": 3.27, "stable_charges": [6, 5, 4, 3, 2], "further_charges_may_be_stable": true, "transition_levels": [{"charges": "+6/+5", "above_valence_band_eV": 0.38, "below_conduction_band_eV": 2.89}, {"charges": "+5/+4", "above_valence_band_eV": 1.76, "below_conduction_band_eV": 1.51}, {"charges": "+4/+3", "above_valence_band_eV": 1.82, "below_conduction_band_eV": 1.45}, {"charges": "+3/+2", "above_valence_band_eV": null, "below_conduction_band_eV": null}], "formation_energy_with_fermi_level_at_valence_band_top_eV": {"+6": -8.76, "+5": -8.39, "+4": -6.63, "+3": -4.81, "+2": null}, "formation_energy_with_fermi_level_in_mid_gap_eV": -0.21, "growth_for_these_energies": {"favours_the_defect": "most", "chemical_potentials_from_elements_at_0_K_eV": {"Mo": -0.86}, "in_equilibrium_with": ["the phases into which the crystal would decompose, in its place", "elemental Sn", "solid ZnO from the Materials Project", "solid SnO₂ from the Materials Project", "solid Zn₂Mo₃O₈ from OQMD"]}, "unpaired_electrons": {"+6": 0, "+5": 1, "+4": 2, "+3": 3}, "capture_of_a_carrier": {"charge_before": 4, "captures": "hole", "zero_phonon_line_eV": 1.76, "relaxation_energy_eV": 1.6, "mean_phonon_energy_meV": null, "huang_rhys_factor": null, "classical_barrier_to_nonradiative_capture_eV": null, "emission_peak_if_radiative_eV": null, "emission_width_at_300_K_eV": null}}, "bader_charges": {"method": "Bader's partition of r²SCAN's density in our DFT code, on VASP's structures and spins, in units of e. They are usually much smaller than formal charges.", "by_the_cell's_charge": {"+6": {"guest": 2.84, "nearest_neighbours": [{"element": "O", "count": 6, "mean_charge": -1.17, "in_the_perfect_crystal": -1.3}]}, "+5": {"guest": 2.59, "nearest_neighbours": [{"element": "O", "count": 6, "mean_charge": -1.22, "in_the_perfect_crystal": -1.3}]}, "+4": {"guest": 2.29, "nearest_neighbours": [{"element": "O", "count": 6, "mean_charge": -1.26, "in_the_perfect_crystal": -1.3}]}, "+3": {"guest": 1.91, "nearest_neighbours": [{"element": "O", "count": 6, "mean_charge": -1.29, "in_the_perfect_crystal": -1.3}]}}}, "second_code": {"method": "Our DFT code repeated the stable states in r²SCAN as single points on VASP's structures and spins, with its own PAW files and its own energies of the elements. It then searched each for a lower electronic state, with the spin free and the atoms held. The structures, the band edges, any change in a larger supercell and any hydrogen-like estimate are taken from the first calculation, so those aren't checked.", "levels_above_valence_band": {"(+6/+5)": {"VASP_eV": 0.38, "dft_eV": 0.44, "difference_as_percent_of_the_gap": 1.9}, "(+5/+4)": {"VASP_eV": 1.76, "dft_eV": 1.8, "difference_as_percent_of_the_gap": 1.3}, "(+4/+3)": {"VASP_eV": 1.82, "dft_eV": 1.86, "difference_as_percent_of_the_gap": 1.2}}, "formation_energy_from_the_elements_in_mid_gap": {"dft_eV": -1.07, "difference_as_percent": -51.6}, "search_by_charge": {"+6": "It found no state more than 0.05 eV lower.", "+5": "It found no state more than 0.05 eV lower.", "+4": "It found no state more than 0.05 eV lower.", "+3": "It found no state more than 0.05 eV lower."}}, "g0w0": {"method": "Our DFT code ran G₀W₀ from r²SCAN, without spin–orbit coupling, on the host's own cell, with a k-mesh of 3×3×2, and on the defect's closed shells, with the supercell's 112 sites and one k-point. A closed shell's quasiparticle gives the level with the atoms held, and our own code corrects that for the cell's size, taking its charge as a point. VASP's energy of the relaxation that follows is added where an electron leaves, and subtracted where one arrives. A level that takes several electrons at once is the mean of its steps. These levels weren't converged in the cell's size or checked against measurements, and a d or f level can depend strongly on the functional from which G₀W₀ starts.", "host's_gap_eV": 3.85, "levels": {"(+6/+5)": {"r²SCAN's_level_as_percent_of_HSE06's_gap": 12, "G₀W₀'s_level_above_its_valence_band_eV": 0.45, "as_percent_of_its_gap": 12, "steps": [{"from_charge": 6, "to_charge": 5, "G₀W₀'s_level_with_the_atoms_held_eV": 1.11, "r²SCAN's_relaxation_energy_in_the_first_supercell_eV": 0.82, "change_in_a_larger_supercell_eV": 0.15}]}}}}, "HSE06": {"method": {"name": "HSE06 supercell at one k-point, with the atoms relaxed from where r²SCAN left them after a search in PBEsol, and corrected for its size, with r²SCAN's changes of energy in a larger supercell of 280 atoms", "program": "Our DFT code, after the semilocal runs in VASP 6.6.1, with our own scripts for the search, the relaxations and the size correction", "known_error": "As it's run here, against 9 measured levels of interstitials (all in Si or Ge), this method was 0.13 eV off on average, or 12% of the gap (28% at worst), where guessing mid-gap is 26% off. Any that it didn't find in the gap (2) count as at its edge. That missed our pass mark, since it lacked over a fifth of the levels. It gave no value for 1 more. As it's run here, against 33 measured levels of 4d and 5d metals on a site (21 in Si or Ge), this method was 0.12 eV off on average, or 10% of the gap (32% at worst), and mostly too high, where guessing mid-gap is 26% off. Any that it didn't find in the gap (6) count as at its edge. That passed our mark. The tests of the method as it's run here weren't blind: the calculation, and our rules for which values count, were refined after results on those cases had been seen, though nothing was fitted to them."}, "values": {"host_band_gap_eV": 3.31, "stable_charges": null, "transition_levels": [{"charges": "+6/+5", "above_valence_band_eV": 0.21, "below_conduction_band_eV": 3.1}, {"charges": "+5/+4", "above_valence_band_eV": 1.57}, {"charges": "+4/+3", "above_valence_band_eV": 1.8, "below_conduction_band_eV": 1.51}, {"charges": "+3/+2", "above_valence_band_eV": null, "below_conduction_band_eV": null}, {"charges": "+2/+1", "above_valence_band_eV": null, "below_conduction_band_eV": null}, {"charges": "+1/0", "above_valence_band_eV": null, "below_conduction_band_eV": null}]}}, "DD-RSH-CAM": {"method": {"name": "DD-RSH-CAM supercell at one k-point, with the atoms relaxed from where r²SCAN left them after a search in PBEsol, and corrected for its size, with r²SCAN's changes of energy in a larger supercell of 280 atoms", "program": "Our DFT code, after the semilocal runs in VASP 6.6.1, with our own scripts for the search, the relaxations and the size correction", "known_error": "As it's run here, against 9 measured levels of interstitials (all in Si or Ge), this method was 0.23 eV off on average, or 20% of the gap (54% at worst), and mostly too high, where guessing mid-gap is 26% off. Any that it didn't find in the gap (2) count as at its edge. That missed our pass mark, since it lacked over a fifth of the levels. It gave no value for 1 more. As it's run here, against 31 measured levels of 4d and 5d metals on a site (21 in Si or Ge), this method was 0.17 eV off on average, or 13% of the gap (32% at worst), and mostly too high, where guessing mid-gap is 25% off. Any that it didn't find in the gap (6) count as at its edge. That passed our mark. It gave no value for 2 more. The tests of the method as it's run here weren't blind: the calculation, and our rules for which values count, were refined after results on those cases had been seen, though nothing was fitted to them."}, "values": {"host_band_gap_eV": 4.78, "stable_charges": null, "transition_levels": [{"charges": "+6/+5", "above_valence_band_eV": 0.99, "below_conduction_band_eV": 3.79}, {"charges": "+5/+4", "above_valence_band_eV": 2.35}, {"charges": "+4/+3", "above_valence_band_eV": 2.65, "below_conduction_band_eV": 2.13}, {"charges": "+3/+2", "above_valence_band_eV": null, "below_conduction_band_eV": null}, {"charges": "+2/+1", "above_valence_band_eV": null, "below_conduction_band_eV": null}, {"charges": "+1/0", "above_valence_band_eV": null, "below_conduction_band_eV": null}]}}}, "formation_energy_from_the_elements_in_mid_gap": {"about": "The guest comes from its element at 0 K, and any atom that it replaces returns to its own, so no compound limits their chemical potentials. The Fermi level is in the middle of HSE06's gap, and each method has its own lowest charge there. The elements have r²SCAN's structures and magnetic orders in each method, but for weak moments and moves worth under 0.05 eV, and any change that r²SCAN found in a larger supercell is added in each. Unless it's noted otherwise, the r²SCAN and rev-vdW-DF2 values are VASP's, shifted by our DFT code's difference from it on single points in r²SCAN. The HSE06 value comes from the same code and supercells as its levels, with no dispersion forces. The rev-vdW-DF2 value comes from single points in VASP on r²SCAN's structures and spins, at each charge within 0.5 eV of the lowest in r²SCAN. HSE06's and rev-vdW-DF2's formation energies haven't been checked against measurements. The shift of VASP's values is 0.36 eV downwards.", "r²SCAN": {"program": "VASP, shifted towards our DFT code", "charge": 5, "energy_eV": -1.07}, "HSE06": {"no_value": "It isn't settled in this method."}, "rev-vdW-DF2": {"program": "VASP, shifted towards our DFT code", "charge": 5, "energy_eV": -0.79}, "agreement": {"on_the_sign": "they agree", "spread_eV": 0.28, "spread_as_percent_of_the_mean_size": 30}}, "explaining_quantities": {"about": "These are for the first supercell, and the charges that came out stable, except those whose energy is only an estimate. Each functional relaxes from the last one's structure, and stops once it's predicted to gain under 8 meV more (16 in r²SCAN, after its first step), so distances may be a few hundredths of an Å off its own minimum, or still the last one's. One k-point can split bonds that should be equal, by as much as 6% for a soft centre in a narrow gap, and so a splitting of that size doesn't show a real distortion. A guest's move off its site may be false too. Orbitals are Kohn–Sham ones at the supercell's one k-point, which misses the band edges, and count from that functional's own valence-band top with no correction for the cell's charge, so they aren't transition levels. The nearest atoms needn't all be bonded.", "host_band_edges_on_r²SCAN's_structure_with_the_mean_potentials_aligned": {"r²SCAN": {"valence_band_top_eV": 0.0, "conduction_band_bottom_eV": 2.01}, "HSE06": {"valence_band_top_eV": -0.96, "conduction_band_bottom_eV": 2.31}}, "host_static_permittivity_in_r²SCAN_principal_values": [10.9, 10.9, 10.9], "r²SCAN": {"moments_and_shares": "within VASP's atomic spheres", "by_charge": {"+6": {"nearest_atoms_Å": {"O": [1.81, 1.81, 1.9, 1.93, 2.12, 2.16]}, "largest_move_of_a_host_atom_Å": 3.13, "the_cell's_moment_μB": 0, "highest_filled_orbital": {"eV": 0.01, "percent_on_the_guest": 0}, "lowest_empty_orbital": {"eV": 1.03, "percent_on_the_guest": 68}}, "+5": {"nearest_atoms_Å": {"O": [1.91, 1.92, 1.92, 1.95, 2.13, 2.15]}, "largest_move_of_a_host_atom_Å": 3.13, "the_cell's_moment_μB": 1, "moment_on_the_guest_μB": 0.85, "highest_filled_orbital": {"eV": 0.57, "percent_on_the_guest": 66}, "lowest_empty_orbital": {"eV": 1.54, "percent_on_the_guest": 72}}, "+4": {"nearest_atoms_Å": {"O": [1.96, 2.0, 2.06, 2.07, 2.1, 2.12]}, "largest_move_of_a_host_atom_Å": 2.86, "the_cell's_moment_μB": 2, "moment_on_the_guest_μB": 1.71, "highest_filled_orbital": {"eV": 1.0, "percent_on_the_guest": 72}, "lowest_empty_orbital": {"eV": 1.85, "percent_on_the_guest": 76}}, "+3": {"nearest_atoms_Å": {"O": [2.06, 2.1, 2.11, 2.11, 2.11, 2.12]}, "largest_move_of_a_host_atom_Å": 2.81, "the_cell's_moment_μB": 3, "moment_on_the_guest_μB": 2.53, "highest_filled_orbital": {"eV": 1.94, "percent_on_the_guest": 79}, "lowest_empty_orbital": {"eV": 2.64, "percent_on_the_guest": 1}}}}, "HSE06": {"moments_and_shares": "Hirshfeld's and Voronoi's, in our DFT code", "by_charge": {"+6": {"is_settled": false, "nearest_atoms_Å": {"O": [1.78, 1.78, 1.88, 1.9, 2.14, 2.17]}, "largest_move_of_a_host_atom_Å": 3.12, "the_cell's_moment_μB": 0, "highest_filled_orbital": {"eV": 0.02, "percent_on_the_guest": 0}, "lowest_empty_orbital": {"eV": 2.47, "percent_on_the_guest": 55}}, "+5": {"is_settled": false, "nearest_atoms_Å": {"O": [1.9, 1.9, 1.9, 1.93, 2.13, 2.14]}, "largest_move_of_a_host_atom_Å": 3.13, "the_cell's_moment_μB": 1, "moment_on_the_guest_μB": 0.79, "highest_filled_orbital": {"eV": 0.69, "percent_on_the_guest": 54}, "lowest_empty_orbital": {"eV": 3.07, "percent_on_the_guest": 59}}, "+4": {"is_settled": false, "nearest_atoms_Å": {"O": [1.94, 1.98, 2.04, 2.05, 2.09, 2.09]}, "largest_move_of_a_host_atom_Å": 2.85, "the_cell's_moment_μB": 2, "moment_on_the_guest_μB": 1.6, "highest_filled_orbital": {"eV": 1.24, "percent_on_the_guest": 60}, "lowest_empty_orbital": {"eV": 3.52, "percent_on_the_guest": 64}}, "+3": {"is_settled": false, "nearest_atoms_Å": {"O": [2.06, 2.1, 2.11, 2.11, 2.12, 2.13]}, "largest_move_of_a_host_atom_Å": 2.8, "the_cell's_moment_μB": 3, "moment_on_the_guest_μB": 2.42, "highest_filled_orbital": {"eV": 2.05, "percent_on_the_guest": 67}, "lowest_empty_orbital": {"eV": 3.95, "percent_on_the_guest": 0}}}}, "DD-RSH-CAM": {"moments_and_shares": "Hirshfeld's and Voronoi's, in our DFT code", "by_charge": {"+6": {"is_settled": false, "nearest_atoms_Å": {"O": [1.76, 1.77, 1.86, 1.88, 2.13, 2.16]}, "largest_move_of_a_host_atom_Å": 3.11, "the_cell's_moment_μB": 0, "highest_filled_orbital": {"eV": 0.02, "percent_on_the_guest": 0}, "lowest_empty_orbital": {"eV": 4.06, "percent_on_the_guest": 55}}, "+5": {"is_settled": false, "nearest_atoms_Å": {"O": [1.88, 1.89, 1.9, 1.91, 2.11, 2.12]}, "largest_move_of_a_host_atom_Å": 3.12, "the_cell's_moment_μB": 1, "moment_on_the_guest_μB": 0.81, "highest_filled_orbital": {"eV": 0.72, "percent_on_the_guest": 52}, "lowest_empty_orbital": {"eV": 4.66, "percent_on_the_guest": 60}}, "+4": {"is_settled": false, "nearest_atoms_Å": {"O": [1.93, 1.97, 2.03, 2.04, 2.08, 2.08]}, "largest_move_of_a_host_atom_Å": 2.85, "the_cell's_moment_μB": 2, "moment_on_the_guest_μB": 1.63, "highest_filled_orbital": {"eV": 1.26, "percent_on_the_guest": 59}, "lowest_empty_orbital": {"eV": 5.14, "percent_on_the_guest": 63}}, "+3": {"is_settled": false, "nearest_atoms_Å": {"O": [2.06, 2.1, 2.11, 2.11, 2.12, 2.12]}, "largest_move_of_a_host_atom_Å": 2.81, "the_cell's_moment_μB": 3, "moment_on_the_guest_μB": 2.47, "highest_filled_orbital": {"eV": 2.13, "percent_on_the_guest": 67}, "lowest_empty_orbital": {"eV": 5.44, "percent_on_the_guest": 0}}}}}, "structure": {"host": {"relaxed_in": "r²SCAN", "relaxed_by": "our DFT code", "cell": {"a": 6.133, "c": 8.615}, "sites": [["Zn", "4a", 0, 0.225, 0], ["Zn", "4c", 0.2538, 0.2538, 0.375], ["Sn", "4b", 0.5, 0.2339, 0], ["O", "8d", 0.0103, 0.2554, 0.7561], ["O", "8d", 0.2574, 0.4776, 0.9901]], "starting_structure": "a calculated one from the Alexandria database"}, "defect_in_r²SCAN": {"supercell_vectors_Å": [[6.133, 6.133, -8.615], [6.133, -6.133, -8.615], [-6.133, 6.133, -8.615]], "the_16_nearest_atoms_from_the_guest_by_charge_Å": {"+6": [["O", -1.41, -1.13, -0.08], ["O", 1.43, -1.11, 0.12], ["O", 0.03, 0.33, -1.87], ["O", 0.01, 0.34, 1.9], ["O", -1.43, 1.57, 0.07], ["O", 1.47, 1.59, -0.04], ["Zn", -1.46, -1.22, 2.35], ["Zn", 1.48, -1.26, -2.34], ["Sn", -3.14, 0.24, 0.03], ["Sn", 3.13, 0.27, 0.09], ["Sn", -1.42, 1.88, 2.15], ["Sn", 1.52, 1.88, -2.15], ["O", 2.79, 0.22, -1.94], ["O", -0.08, -2.69, 2.12], ["O", -2.83, 0.31, 2.05], ["O", 0.18, -2.75, -2.18]], "+5": [["O", 1.47, -1.21, 0.16], ["O", -1.47, -1.22, -0.1], ["O", 0.0, 0.27, -1.9], ["O", 0.01, 0.27, 1.93], ["O", -1.51, 1.51, 0.08], ["O", 1.52, 1.52, -0.04], ["Zn", 1.43, -1.35, -2.28], ["Zn", -1.45, -1.32, 2.29], ["Sn", 3.11, 0.12, 0.1], ["Sn", -3.13, 0.1, 0.01], ["Sn", -1.46, 1.77, 2.16], ["Sn", 1.53, 1.78, -2.16], ["O", 2.79, 0.13, -1.96], ["O", -0.08, -2.81, 2.13], ["O", -2.86, 0.21, 2.06], ["Zn", -1.52, -3.01, -1.18]], "+4": [["O", -1.46, -1.3, -0.01], ["O", -0.01, 0.11, 1.99], ["O", 0.08, 0.03, -2.05], ["O", 1.56, 1.35, -0.12], ["O", -1.56, 1.41, 0.06], ["O", 1.53, -1.46, -0.06], ["Zn", -0.48, -2.98, -0.16], ["Zn", -1.46, -1.49, 2.24], ["Sn", -1.49, 1.6, 2.16], ["Zn", 1.46, -1.53, -2.24], ["Sn", 1.51, 1.55, -2.24], ["Sn", -3.13, -0.07, -0.03], ["Sn", 3.14, -0.12, -0.04], ["O", -2.89, 0.03, 2.04], ["O", -0.11, -3.05, 1.84], ["O", 2.94, 0.03, -2.1]], "+3": [["O", -1.56, -1.34, 0.12], ["O", -0.09, 0.06, 2.1], ["O", 1.59, 1.38, -0.12], ["O", 0.07, 0.02, -2.11], ["O", -1.59, 1.39, 0.06], ["O", 1.53, -1.47, -0.07], ["Zn", -0.54, -2.93, -0.15], ["Zn", -1.46, -1.48, 2.23], ["Zn", 1.43, -1.52, -2.23], ["Sn", -1.5, 1.56, 2.17], ["Sn", 1.48, 1.54, -2.22], ["Sn", 3.12, -0.12, -0.05], ["Sn", -3.16, -0.09, 0.0], ["Zn", 1.53, 3.05, 1.06], ["Zn", 1.58, 0.0, 3.22], ["O", -0.11, -3.09, 1.85]]}}}, "notes": {"on all the methods": ["Charges from +6 to +2 were calculated, in a supercell of 112 atoms whose images lie 12.2 Å apart. There, at one mean-value k-point, away from Γ, VASP relaxed 95 defect structures with PBEsol, and then, with r²SCAN, the best at each charge that the defect held. A relaxation stops, often at its first step in the second functional, once it is predicted to gain under 4 meV more in the first or 8 meV in the second (16 after its first step), and that gain is counted. One that runs out of steps may have up to 50 meV left. The size correction (after Kumagai and Oba) uses a static permittivity of 10.9. Of the structures in PBEsol, 48 began from random places, at charges of +6, +5, +4 and +3, and two of these came to no usable end. Where PBEsol left other forms near the best there, the lowest few were relaxed in r²SCAN too. Last, two in PBEsol began from the best structure of a nearby charge. That stage found no clearly lower state that is counted.", "Only its likeliest places and some random ones were calculated, so a lower one may have been missed.", "A guest that takes a host atom's site, and leaves that atom between the others, can count as this defect too, but the search often misses such forms. The values aren't compared with those of the two as separate defects, which may cost less.", "At a charge of +6, +5, +4 and +3 it has in effect taken one Zn's site in the first supercell, so the atom without a site is the host's.", "Only the nearest neighbours are listed, so longer bonds may be left out.", "Every value leaves out spin–orbit coupling, which in r²SCAN hardly changes the host's gap.", "The host was relaxed with its symmetry kept. On a coarser k-mesh that both codes took, VASP's gap with the supercell's PAW files differs from our DFT code's in HSE06 by −0.052 eV (−1.6%), and in DD-RSH-CAM by −0.070 eV (−1.5%). The conduction-band bottom is set by our DFT code's gap, so depths below it from VASP's cells would change by as much against VASP's own.", "DD-RSH-CAM's share of exact exchange comes from the electronic permittivity in r²SCAN, and wasn't made self-consistent. Fitted to the screening in the random-phase approximation on r²SCAN's bands, its inverse range is 1.46 Å⁻¹.", "The search can still miss a lower structure. In 91 settled defects of a random sample, twelve further random starting structures at each charge that they held lowered the least energy at some Fermi level by over 0.1 eV in 11, in r²SCAN's first supercell. The median of those falls was 0.4 eV (17% of the gap), and the largest 1.9 eV. Counting unstable charges too, 27 of 424 states fell by over 0.1 eV. This record's values include no such further random structures.", "To scale any error here, 0.1 eV is 3.1% of this crystal's gap in HSE06. The tests and other runs of ours that the methods' notes cite mostly used earlier builds of the programs."], "on r²SCAN": ["Aligned by the mean electrostatic potential, HSE06's valence-band top lies 0.96 eV below r²SCAN's, and its conduction-band bottom 0.30 eV above r²SCAN's, whose gap is 2.01 eV with the supercell's settings. Unless it is said below, a deep level stays put while those edges move, so its depth changes by that edge's shift.", "With r²SCAN, VASP also relaxed the states that are stable or nearly so in a larger supercell, of 280 atoms whose images lie 16.2 Å apart, and corrected them likewise. That changed their energies by −0.37 eV at +6, −0.22 eV at +5, +0.10 eV at +4 and +0.16 eV at +3. The results include those changes, while the structures are the first cell's. Any other charge takes the change of the nearest one that was repeated. Counting from the valence-band top, the first cell alone gave (+6/+5) at 0.23 eV; (+5/+4) at 1.44 eV; (+4/+3) at 1.76 eV; (+3/+2) not settled; (+2/+1) not settled; (+1/0) not settled. A still larger cell might move (+6/+5) and (+5/+4) by up to as much again, either way.", "The level (+3/+2) isn't given: a further electron may well be held like the one before it, but this method can't show how deeply. It isn't known whether the defect can turn negative.", "At a charge of +4, with two unpaired electrons and 90% of the atoms' spin on one Mo, it has 6 O at 1.96 to 2.12 Å, and one Zn atom has moved 2.9 Å away from it. At a charge of +3, with three unpaired electrons and 91% of the atoms' spin on one Mo, it has 6 O at 2.06 to 2.12 Å, and one Zn atom has moved 2.8 Å away from it. At a charge of +5, with one unpaired electron and 85% of the atoms' spin on one Mo, it has 6 O at 1.91 to 2.15 Å, and 2 Zn atoms have moved 3.0 to 3.1 Å away from it. At a charge of +6, it has 6 O at 1.81 to 2.16 Å, and 2 Zn atoms have moved 3.1 Å away from it.", "These energies put the crystal 7 meV per atom above its competing phases of other formulas, which is within the functional's error, so it is taken as level with them, which narrows the chemical potentials' range or fixes them. From its element at 0 K, whatever else that would form, it costs 0.86 eV less.", "At a charge of +4 the defect can capture a hole from the valence-band top, which frees 1.76 eV. The atoms then rearrange, by 31.5 amu^½ Å in mass-weighted distance, and give 1.60 eV to phonons, so the emission peaks at 0.16 eV. That relaxation includes its change of +0.14 eV from the first supercell to the larger one in r²SCAN, since that cell changed the two charges' energies unequally. Of the first supercell's 1.46 eV, 0.36 eV is the correction for the cell's size, mostly for the ions' polarisation beyond it. The motion and its forces are only those within the cell. An atom moves by 1.5 Å or more, even to the nearest copy of the final structure. Any error in HSE06's gap passes into these energies. So this capture's relaxation probably includes a step from one well to another, which one pair of parabolas doesn't describe, and no phonon energy, Huang–Rhys factor, barrier or width is given. This isn't the light of a transition within Mo's own d or f shells, which wasn't calculated. By these energies so much of what the capture frees goes to phonons that it would hardly give light, so its peak is only for information. The hole is taken from its band's edge, though by this method it first traps itself in this crystal, by 0.42 eV, which would lower the zero-phonon line by as much. In our tests of an earlier version of this method in GaN, emission peaks were 0.15 to 0.9 eV too low, or 4 to 26% of its gap.", "Where Mo has a partly filled d or f shell, its levels are less sure, since r²SCAN misplaces such a shell. At a charge of +6 the correction for the cell's size is 6.2 eV. It takes the charge as a point, and hasn't been tested here at so high a charge, so what rests on that state is less sure than usual.", "These further numbers aren't settled. A state at a charge of +2 isn't counted, since some of the charge is in a band. If it is counted, then by r²SCAN's own states, at +6, +5, +4, +3 and +2, (+3/+2) lies 0.07 eV inside the conduction band. A carrier in a wide orbital is counted from its band edge there, and moves with it from r²SCAN to HSE06. The energy of so spread an electron depends on the cell. At its one k-point, the perfect crystal's lowest empty level lies 0.71 eV above the conduction-band bottom.", "Whether a charge more negative than +2 is stable isn't known, since that turns on an energy that this method can't give.", "These numbers aren't settled, and are only for information. With the Fermi level at the valence-band top, the formation energy came out at −1.79 eV or less at a charge of +2, 1.37 eV or less at +1 and 4.62 eV or less at 0. A bound isn't a run's energy, but that of the next charge with a weakly bound carrier added.", "O₂ is taken as no richer than at 1000 K and 1 bar, and all else is at 0 K. With the Fermi level less than 1.68 eV above the valence-band top its energy is below zero, so it would form until it had pushed the Fermi level back.", "The size correction reaches 6.2 eV in the first supercell, so the energy at a charge of +6, +5, +4 and +3 is less sure. The level (+6/+5) lies inside r²SCAN's own valence band, and would leave the gap if it moved with that edge to HSE06's. By this method, the last hole at a charge of +6 is bound hardly more deeply, if at all, than one that traps itself in the perfect crystal, which gains 0.42 eV with its self-interaction avoided. So it may belong or pass to the host, and that charge may not be stable. The charge +4 is stable by only 0.03 eV, which is within this method's error, so it may not be stable at all. HSE06 often makes so wide a gap too narrow, by a few tenths of an eV or, in the widest, by over 2 eV, so levels may lie further from one edge or both than is given, and one just inside the true gap may be missed. The edges' error also passes into the formation energies of charged states, and of those with a shallow or localised carrier.", "The chemical potentials rest on energies at 0 K in r²SCAN, by our DFT code, of the elements, the host and any competing phases, each relaxed within its symmetry and searched for lower magnetic states in small cells. Those phases were picked from lists of known and predicted crystals by earlier calculations and learned potentials' estimates, so one may have been missed. Unmeasured cells that seem to be only the host with a little of the guest weren't counted."], "on HSE06": ["Our DFT code then relaxed the perfect cell and five of the defect's structures in HSE06, on the same lattice. The perfect cell's atoms moved by up to 0.02 Å, which gained 0.13 eV, and the defect's structures were given the same moves beforehand. The valence-band top and the gap of 3.31 eV are HSE06's by our DFT code for the crystal's own cell, whose atoms were relaxed likewise, but on a k-mesh and with its symmetry kept. That widened the gap by 0.04 eV.", "At each structure's end our DFT code searched for a lower electronic state, with the net spin free. The atoms were held in that search, so it can miss a state that is lower only once they have moved. For the states that count it found none more than 0.03 eV lower.", "With r²SCAN, VASP also relaxed the states that are stable or nearly so in a larger supercell, of 280 atoms whose images lie 16.2 Å apart, and corrected them likewise. That changed their energies by −0.37 eV at +6, −0.22 eV at +5, +0.10 eV at +4 and +0.16 eV at +3. HSE06 wasn't run in that cell, and its energies at those charges are given the same changes. A still larger cell might move a level by up to as much again, either way. Any other charge takes the change of the nearest one that was repeated.", "It isn't known whether the defect can turn negative.", "Counting from the valence-band top, the study from r²SCAN's energies, in HSE06's gap of 3.27 eV on r²SCAN's structure, has (+6/+5) at 0.38 eV; (+5/+4) at 1.76 eV; (+4/+3) at 1.82 eV; (+3/+2) not settled; (+2/+1) not settled; (+1/0) not settled. Not all of that study's levels are settled.", "At a charge of +4, with two unpaired electrons and 80% of the atoms' spin on one Mo, it has 6 O at 1.94 to 2.09 Å, and one Zn atom has moved 2.9 Å away from it. At a charge of +5, with one unpaired electron and 78% of the atoms' spin on one Mo, it has 6 O at 1.90 to 2.14 Å, and 2 Zn atoms have moved 3.0 to 3.1 Å away from it. At a charge of +3, with three unpaired electrons and 81% of the atoms' spin on one Mo, it has 6 O at 2.06 to 2.13 Å, and one Zn atom has moved 2.8 Å away from it. At a charge of +6, it has 5 O at 1.78 to 2.14 Å, and 2 Zn atoms have moved 3.1 Å away from it.", "In HSE06 some of the charge is in a band at a charge of +2, so that state is left out.", "The defect's own relaxation in HSE06 gained 0.08 eV at +6, 0.06 eV at +5, 0.06 eV at +4 and 0.02 eV at +3.", "Its luminescence isn't settled, since its relaxation energy depends too much on the supercell. The atoms then rearrange, by 31.5 amu^½ Å in mass-weighted distance. An atom moves by 1.5 Å or more, even to the nearest copy of the final structure. Any error in HSE06's gap passes into these energies.", "Where Mo has a partly filled d or f shell, its levels are less sure, since its starting structures and spins come from semilocal functionals, and a hybrid too can misplace such a shell. That near the valence-band top, and at so high a charge, (+6/+5) may not lie in the gap at all, given the error of the correction for the cell's size. At a charge of +6 the correction for the cell's size is 5.1 eV. It takes the charge as a point, and hasn't been tested here at so high a charge, so what rests on that state is less sure than usual.", "These further numbers aren't settled. A state at a charge of +2 isn't counted, since some of the charge is in a band. If it is counted, then by HSE06's own states, at +6, +5, +4, +3 and +2, (+3/+2) lies 0.02 eV below the conduction-band bottom. The energy of so spread an electron depends on the cell. At its one k-point, the perfect crystal's lowest empty level lies 0.71 eV above the conduction-band bottom, and the electron gains up to 0.10 eV by exchange with itself.", "The charge +4 is stable by only 0.11 eV, which is within this method's error, so it may not be stable at all. In the study in r²SCAN, the last hole at a charge of +6 is bound hardly more deeply, if at all, than one that traps itself in the perfect crystal, which gains 0.42 eV with its self-interaction avoided. So it may belong or pass to the host, and that charge may not be stable. HSE06 often makes so wide a gap too narrow, by a few tenths of an eV or, in the widest, by over 2 eV, so levels may lie further from one edge or both than is given, and one just inside the true gap may be missed."], "on DD-RSH-CAM": ["Our DFT code then relaxed the perfect cell and five of the defect's structures in DD-RSH-CAM, on the same lattice. The perfect cell's atoms moved by up to 0.04 Å, which gained 0.55 eV, and the defect's structures were given the same moves beforehand. The valence-band top and the gap of 4.78 eV are DD-RSH-CAM's by our DFT code for the crystal's own cell, whose atoms were relaxed likewise, but on a k-mesh and with its symmetry kept. That widened the gap by 0.08 eV. DD-RSH-CAM's share of exact exchange falls from 100% at short range to 24% at long range, which is the inverse of the crystal's electronic permittivity, and is half way between at 0.3 Å.", "At each structure's end our DFT code searched for a lower electronic state, with the net spin free. The atoms were held in that search, so it can miss a state that is lower only once they have moved. For the states that count it found none more than 0.03 eV lower.", "With r²SCAN, VASP also relaxed the states that are stable or nearly so in a larger supercell, of 280 atoms whose images lie 16.2 Å apart, and corrected them likewise. That changed their energies by −0.37 eV at +6, −0.22 eV at +5, +0.10 eV at +4 and +0.16 eV at +3. DD-RSH-CAM wasn't run in that cell, and its energies at those charges are given the same changes. A still larger cell might move a level by up to as much again, either way. Any other charge takes the change of the nearest one that was repeated.", "It isn't known whether the defect can turn negative.", "Counting from the valence-band top, the study from r²SCAN's energies, in HSE06's gap of 3.3 eV, has (+6/+5) at 0.38 eV; (+5/+4) at 1.76 eV; (+4/+3) at 1.82 eV; (+3/+2) not settled; (+2/+1) not settled; (+1/0) not settled. That puts (+6/+5) 2.89 eV, (+5/+4) 1.51 eV and (+4/+3) 1.45 eV below HSE06's conduction-band bottom. Not all of that study's levels are settled.", "At a charge of +4, with two unpaired electrons and 82% of the atoms' spin on one Mo, it has 6 O at 1.93 to 2.08 Å, and one Zn atom has moved 2.9 Å away from it. At a charge of +5, with one unpaired electron and 78% of the atoms' spin on one Mo, it has 6 O at 1.88 to 2.12 Å, and 2 Zn atoms have moved 3.0 to 3.1 Å away from it. At a charge of +3, with three unpaired electrons and 82% of the atoms' spin on one Mo, it has 6 O at 2.06 to 2.12 Å, and one Zn atom has moved 2.8 Å away from it. At a charge of +6, it has 5 O at 1.76 to 2.13 Å, and 2 Zn atoms have moved 3.1 Å away from it.", "In DD-RSH-CAM some of the charge is in a band at a charge of +2, so that state is left out.", "The defect's own relaxation in DD-RSH-CAM gained 0.22 eV at +6, 0.15 eV at +5, 0.11 eV at +4 and 0.05 eV at +3.", "Its luminescence isn't settled, since its relaxation energy depends too much on the supercell. The atoms then rearrange, by 31.4 amu^½ Å in mass-weighted distance. An atom moves by 1.5 Å or more, even to the nearest copy of the final structure. Any error in DD-RSH-CAM's gap passes into these energies.", "Where Mo has a partly filled d or f shell, its levels are less sure, since its starting structures and spins come from semilocal functionals, and a hybrid too can misplace such a shell. At a charge of +6 the correction for the cell's size is 5.2 eV. It takes the charge as a point, and hasn't been tested here at so high a charge, so what rests on that state is less sure than usual.", "These further numbers aren't settled. A state at a charge of +2 isn't counted, since some of the charge is in a band. If it is counted, then by DD-RSH-CAM's own states, at +6, +5, +4, +3 and +2, (+3/+2) lies 0.51 eV inside the conduction band. The energy of so spread an electron depends on the cell. At its one k-point, the perfect crystal's lowest empty level lies 0.74 eV above the conduction-band bottom, and the electron gains up to 0.40 eV by exchange with itself.", "In the study in r²SCAN, the last hole at a charge of +6 is bound hardly more deeply, if at all, than one that traps itself in the perfect crystal, which gains 0.42 eV with its self-interaction avoided. So it may belong or pass to the host, and that charge may not be stable. In our tests on oxides of Zn, Cd or main-group metals, DD-RSH-CAM's gap was usually wider than the measured one, in nine of them by 0.7 eV on average. So this gap may be too wide, and levels may lie nearer one edge or both than is given."]}, "run_times": ["HSE06 single point, with a search for lower states, in our DFT code (112 atoms): 18 s on one H100.", "HSE06 relaxation, with a search for lower states, in our DFT code (112 atoms): 21 s on one H200.", "HSE06 band edges of the host in our DFT code (28 atoms): 30 s on 16 vCPUs (AMD EPYC).", "HSE06 relaxation of the host's own cell in our DFT code (28 atoms): 87 s on 8 vCPUs (AMD EPYC).", "HSE06 band edges of the host in our DFT code (28 atoms): 61 s on 8 vCPUs (AMD EPYC).", "HSE06 relaxation, with a search for lower states, in our DFT code, 6 runs (113 atoms): 879 to 4,458 s each on 16 vCPUs (AMD EPYC, Intel Xeon).", "DD-RSH-CAM single point, with a search for lower states, in our DFT code, 2 runs (112 to 113 atoms): 419 to 1,017 s each on 16 vCPUs (AMD EPYC).", "DD-RSH-CAM relaxation, with a search for lower states, in our DFT code, 7 runs (112 to 113 atoms): 544 to 6,783 s each on 16 vCPUs (AMD EPYC, Intel Xeon).", "DD-RSH-CAM band edges of the host in our DFT code (28 atoms): 41 s on 16 vCPUs (AMD EPYC).", "DD-RSH-CAM relaxation of the host's own cell in our DFT code (28 atoms): 169 s on 8 vCPUs (Intel Xeon).", "DD-RSH-CAM band edges of the host in our DFT code (28 atoms): 123 s on 8 vCPUs (AMD EPYC).", "HSE06 single point, with a search for lower states, in our DFT code (113 atoms): 684 s on 16 vCPUs (AMD EPYC).", "HSE06 single point of a reference in our DFT code (1 atoms): 21 s on 8 vCPUs (AMD EPYC).", "r²SCAN single point, with a search for lower states, in our DFT code, 5 runs (112 to 113 atoms): 63 to 313 s each on 16 vCPUs (AMD EPYC, Intel Xeon).", "r²SCAN single point of a reference in our DFT code (1 atoms): 4 s on 8 vCPUs (AMD EPYC).", "G₀W₀ of the host in our DFT code (28 atoms): 31 s on 16 vCPUs (AMD EPYC).", "G₀W₀ of a doped supercell in our DFT code (113 atoms): 116 s on 16 vCPUs (AMD EPYC)."]}